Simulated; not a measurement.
{"formula": "Bi2MgSe4", "space_group": "R-3m", "property": "electric field gradients and quadrupole couplings", "method": {"name": "r²SCAN+rVV10", "program": "dft", "known_error": "In our tests on 74 crystals, 83 quadrupole couplings of various elements lay typically 10% from the measured ones, and within 25% four times in five, though small ones can be far off."}, "notes": ["The gradients are for atoms at rest. Vzz is the tensor's principal value of largest size. A coupling is the size of eQVzz/h, for the isotope's tabulated quadrupole moment Q (Stone, IAEA, INDC(NDS)-0833, 2021, and for Bi arXiv:2503.19488). A site's number counts its element's sites in the structure's order. The gradients are calculated with harder PAW data than usual, which can change the gradients at elements other than Bi by about a tenth.", "Spin–orbit coupling is left out, which can move the gradients at and beside Bi. In our tests it moved some heavy elements' by next to nothing, and Bi's in Bi₂Se₃ by over half.", "The remaining notes are on the crystal's structure and ground state.", "The ground state's two gaps alone don't show whether spin–orbit coupling has inverted the bands.", "Without spin–orbit coupling, the gap in r²SCAN+rVV10 of a compound of Pb, Bi or Po can be far wider than the real one, as it is in PbTe and Bi₂Te₃.", "With spin–orbit coupling a gap in r²SCAN+rVV10 is usually too narrow, unless the bands are inverted, so it needn't be nearer the real one than the gap without."], "structure": {"cell": {"a": 4.072, "c": 39.001}, "sites": [["Mg", "3a", 0, 0, 0], ["Bi", "6c", 0, 0, 0.4226], ["Se", "6c", 0, 0, 0.1296], ["Se", "6c", 0, 0, 0.2958]], "relaxed_in": "r²SCAN+rVV10", "starting_structure": "a guess, made by putting other elements into a known structure and scaling its cell"}, "values": {"sites": {"Mg": {"Vzz_1e21_V_per_m2": 0.23, "asymmetry": 0.0, "isotope": "25Mg", "quadrupole_coupling_size_MHz": 1.13, "highest_NQR_line_MHz": 0.339}, "Bi": {"Vzz_1e21_V_per_m2": 1.29, "asymmetry": 0.0, "Vzz_axis": "along c", "isotope": "209Bi", "quadrupole_coupling_size_MHz": 13.2, "highest_NQR_line_MHz": 2.19}, "Se1": {"Vzz_1e21_V_per_m2": -2.1, "asymmetry": 0.0}, "Se2": {"Vzz_1e21_V_per_m2": 4.86, "asymmetry": 0.0}}}, "ground_state": {"method": "r²SCAN+rVV10", "program": "dft", "energy_above_hull_meV_per_atom": 12, "magnetic_order": "none"}, "notes_on_the_results": {"notes": ["By Löwdin's projections, Bi's p orbital along the axis of Vzz holds 0.77 electrons, and the two across it 0.78 each on average. These counts move charge from anions to cations, so they compare only between sites with like neighbours, and to about 0.03 electron. In our tests an imbalance of under 0.2 electron followed the gradient poorly."]}, "run_times": {"this_property": ["r²SCAN+rVV10 single point with electric field gradients (7 atoms, 256 k-points, 800 eV cutoff): 48 s on 4 vCPUs (AMD EPYC).", "r²SCAN+rVV10 single point (7 atoms, 256 k-points): 13 s on 4 vCPUs (AMD EPYC).", "Together these used 4.1 vCPU-minutes."]}}